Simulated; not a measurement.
{"formula": "MgAl2Se4", "space_group": "R-3m", "property": "electric field gradients and quadrupole couplings", "method": {"name": "r²SCAN+rVV10", "program": "dft", "known_error": "In our tests on 74 crystals, 83 quadrupole couplings of various elements lay typically 10% from the measured ones, and within 25% four times in five, though small ones can be far off."}, "notes": ["The gradients are for atoms at rest. Vzz is the tensor's principal value of largest size. A coupling is the size of eQVzz/h, for the isotope's tabulated quadrupole moment Q (Stone, IAEA, INDC(NDS)-0833, 2021). A site's number counts its element's sites in the structure's order.", "The remaining notes are on the crystal's structure and ground state.", "The gap in r²SCAN+rVV10 is typically 20 to 30% too narrow, by our tests."], "caution": "The crystal's structure or ground state is in some doubt; see the notes after the results.", "values": {"sites": {"Mg": {"Vzz_1e21_V_per_m2": -0.128, "asymmetry": 0.0, "isotope": "25Mg", "quadrupole_coupling_size_MHz": 0.617, "highest_NQR_line_MHz": 0.185}, "Al": {"Vzz_1e21_V_per_m2": -2.34, "asymmetry": 0.0, "Vzz_axis": "along c (towards a neighbouring Se)", "isotope": "27Al", "quadrupole_coupling_size_MHz": 8.31, "highest_NQR_line_MHz": 2.49}, "Se1": {"Vzz_1e21_V_per_m2": -15.0, "asymmetry": 0.0}, "Se2": {"Vzz_1e21_V_per_m2": 19.7, "asymmetry": 0.0}}}, "structure": {"cell": {"a": 3.875, "c": 38.693}, "sites": [["Mg", "3a", 0, 0, 0], ["Al", "6c", 0, 0, 0.2372], ["Se", "6c", 0, 0, 0.1234], ["Se", "6c", 0, 0, 0.2962]], "relaxed_in": "r²SCAN+rVV10", "starting_structure": "a calculated one from the Materials Project"}, "ground_state": {"method": "r²SCAN+rVV10", "program": "dft", "energy_above_hull_meV_per_atom": 23, "magnetic_order": "none"}, "notes_on_the_results": {"notes": ["By Löwdin's projections, Al's p orbital along the axis of Vzz holds 0.57 electrons, and the two across it 0.53 each on average. These counts move charge from anions to cations, so they compare only between sites with like neighbours, and to about 0.03 electron. In our tests an imbalance of under 0.2 electron followed the gradient poorly.", "The remaining notes are on the crystal's structure and ground state.", "The crystal lies 23 meV per atom above another structure of this formula, one built by analogy with a form of ZnAl₂Se₄, in space group I-4."]}, "run_times": {"this_property": ["r²SCAN+rVV10 single point with electric field gradients (7 atoms, 256 k-points): 13 s on 4 vCPUs (AMD EPYC).", "r²SCAN+rVV10 single point (7 atoms, 256 k-points): 12 s on 4 vCPUs (AMD EPYC).", "Together these used 1.7 vCPU-minutes."]}}